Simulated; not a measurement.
{"formula": "EuAcS2", "space_group": "P4/mmm", "property": "band gap", "method": {"name": "HSE06, without phonons or spin–orbit coupling", "program": "dft", "known_error": "In our tests HSE06 left no gap in two magnets that are measured to have one of about 1 eV or more."}, "notes": ["The calculation keeps the crystal's symmetry, so it could miss a gap that needs orbitals or charges to order, or atoms to pair.", "The remaining notes are on the crystal's structure and ground state.", "r²SCAN puts Eu's filled 4f levels too high, which narrows the gap of a compound of divalent Eu or closes it, and its volume can be 5% too small."], "caution": "The crystal's structure or ground state is in some doubt; see the notes after the results.", "values": {"band_gap_eV": 0.0}, "structure": {"cell": {"a": 4.229, "c": 5.974}, "sites": [["Eu", "1a", 0, 0, 0], ["Ac", "1d", 0.5, 0.5, 0.5], ["S", "1b", 0, 0, 0.5], ["S", "1c", 0.5, 0.5, 0]], "relaxed_in": "r²SCAN+rVV10", "starting_structure": "a guess, made by putting other elements into another crystal's structure, and relaxing or resizing it with learned potentials"}, "ground_state": {"method": "r²SCAN+rVV10", "program": "dft", "energy_above_hull_meV_per_atom": 12, "band_gap_eV": 0.0, "band_gap_with_spin_orbit_eV": 0.0, "magnetic_order": "antiferromagnetic"}, "notes_on_the_results": {"notes": ["The remaining notes are on the crystal's structure and ground state.", "r²SCAN+rVV10 can choose the wrong magnetic order in a metal."]}, "run_times": {"this_property": ["HSE06 single point with band energies, 2 runs (8 atoms, 108 k-points, bands at 9 k-points, spin-polarised): 65 s to 2.5 min each on 32 vCPUs (Intel Xeon).", "PBEsol+U single point, 2 runs (8 atoms, 18 k-points, spin-polarised): 10 s each on 4 vCPUs (Intel Xeon).", "PBEsol+U search for the lowest filling of the orbitals (8 atoms, 18 k-points, spin-polarised, light settings): 41 s on 4 vCPUs (Intel Xeon).", "Together these used 2.0 vCPU-hours."]}}